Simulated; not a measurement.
{"material": "monolayer SnS on Tl(0001)", "family": "contacts to monolayer semiconductors", "design": {"channel": "SnS", "contact": "Tl", "face": null}, "system": "monolayer SnS on Tl(0001)", "channel": "SnS", "contact": "Tl", "contact_structure": "hcp", "contact_face": "(0001)", "method": "One unstrained sheet on a slab of the contact, relaxed in r²SCAN+rVV10 by our DFT code, with 0.1 eV of Gaussian smearing, from a structure that the learned potential PET-MAD had chosen and relaxed. The free sheet's HSE06 band edges, with spin–orbit shifts from r²SCAN in VASP, are placed by the electrostatic potential at the sheet's innermost atoms. The values are the cells' weighted mean.", "check_against_measurements": {"summary": "Against published spectra of 18 monolayers on clean conductors (such as those of Bruix et al.), hole barriers were 0.20 eV off (root mean square, and 0.64 at worst), and the change from one channel to another 0.13 eV off, while three monolayer transistors' electron barriers (Xing et al. and Liu et al.) were 0.16 to 0.63 eV under the calculated ones. The change from one contact to another is much less sure: in those spectra it was 0.23 eV off, no better than predicting no change (0.20), and in devices, mostly of thicker flakes that were calculated as one sheet, it was 0.34 eV off against 0.42, a gain that rests on one laboratory's series, with only 5 of 14 large calculated changes measured at half their size or more. One more measured contact gave no result, as its relaxation didn't settle. A later comparison, with one spectrum each of MoSSe, WSSe, PtTe₂, phosphorene, arsenene and PbI₂ (such as that of Sakano et al.), was worse: their hole barriers were 0.38 eV off (0.73 for phosphorene), and a change of channel 0.41 eV, against 0.73 for predicting none. Beyond those, only the dichalcogenides of Mo and W, PtSe₂, InSe and GaSe were compared. The other properties, the metallic compounds and most of the other contacts weren't.", "properties": {"electron barrier": {"bar": "missed, with an error of 0.23 eV in a change of contact in spectra, against 0.20 for predicting no change, though it met the bar in devices and, over all the spectra, for a change of channel", "least_change_taken_as_resolved": "0.45 eV"}, "hole barrier": {"bar": "missed, with an error of 0.23 eV in a change of contact in spectra, against 0.20 for predicting no change, though it met the bar in devices and, over all the spectra, for a change of channel", "least_change_taken_as_resolved": "0.45 eV"}}, "failed": {"a barrier's change between two contacts, against spectra": "an error in a change of 0.23 eV, against a bar of 0.40 and 0.20 for predicting no change, though it beat that against devices"}}, "limits": "This is an ideal, clean and static contact to an undoped sheet, unlike a metal that is evaporated straight onto one. The free sheet's edges are moved rigidly, which leaves out the contact's screening of the gap and the mixing of their states. Barriers read from transistors can be far lower. Only pure Fe, Co and Ni have spin, and no charge density wave is looked for, though a contact's free top layer can relax into one. The sheet can shift one thin slab's work function by up to about 0.3 eV.", "definitions": "The electron barrier is the sheet's conduction edge less the Fermi level, and the hole barrier the Fermi level less its valence edge. The spacing is between the two facing planes of atoms. The work of separation parts the two without letting either relax.", "free_sheet": {"structure": "puckered", "lattice_A": [3.959, 4.351], "ionisation_energy_eV": 5.134, "electron_affinity_eV": 2.996}, "values": {"electron_barrier_eV": 0.635, "hole_barrier_eV": 1.503, "work_function_of_slab_underside_eV": 3.611, "vacuum_level_change_on_adding_sheet_eV": 0.126, "rigid_work_of_separation_J_per_m2": 0.501, "spacing_between_outer_planes_A": 3.115}, "cells": [{"contact_thickness": "4 planes", "contact_strains": [0.033, -0.0371], "area_A2": 137.8, "weight": 0.5, "values": {"electron_barrier_eV": 0.617, "hole_barrier_eV": 1.521, "work_function_of_slab_underside_eV": 3.583, "vacuum_level_change_on_adding_sheet_eV": 0.11, "rigid_work_of_separation_J_per_m2": 0.482, "spacing_between_outer_planes_A": 3.116}, "largest_force_eV_per_A": 0.035, "structure_from_learned_potential": {"cell_A": [[3.959, 8.701, 0.0], [-11.878, 8.701, 0.0], [0.0, 0.0, 28.448]], "symbols": ["Sn", "Sn", "S", "S", "Sn", "Sn", "S", "S", "Sn", "Sn", "S", "S", "Sn", "Sn", "S", "S", "Sn", "Sn", "S", "S", "Sn", "Sn", "S", "S", "Sn", "Sn", "S", "S", "Sn", "Sn", "S", "S", "Tl", "Tl", "Tl", "Tl", "Tl", "Tl", "Tl", "Tl", "Tl", "Tl", "Tl", "Tl", "Tl", "Tl", "Tl", "Tl", "Tl", "Tl", "Tl", "Tl", "Tl", "Tl", "Tl", "Tl", "Tl", "Tl", "Tl", "Tl", "Tl", "Tl", "Tl", "Tl", "Tl", "Tl", "Tl", "Tl", "Tl", "Tl", "Tl", "Tl", "Tl", "Tl", "Tl", "Tl", "Tl", "Tl", "Tl", "Tl", "Tl", "Tl", "Tl", "Tl"], "positions_A": [[-15.37, 23.654, 18.517], [-13.404, 25.831, 21.448], [-15.378, 24.069, 21.076], [-13.4, 26.231, 18.871], [-15.382, 28.002, 18.549], [-13.397, 30.197, 21.442], [-15.38, 28.429, 21.092], [-13.39, 30.568, 18.866], [-11.4, 19.307, 18.531], [-9.44, 21.479, 21.44], [-11.418, 19.718, 21.087], [-9.449, 21.874, 18.859], [-11.432, 23.652, 18.535], [-9.443, 25.847, 21.442], [-11.422, 24.075, 21.083], [-9.432, 26.223, 18.867], [-11.402, 28.001, 18.549], [-9.438, 30.184, 21.442], [-11.417, 28.425, 21.092], [-9.444, 30.558, 18.856], [-7.437, 14.952, 18.539], [-5.479, 17.129, 21.438], [-7.456, 15.37, 21.089], [-5.487, 17.51, 18.852], [-7.46, 19.301, 18.516], [-5.486, 21.487, 21.446], [-7.46, 19.723, 21.07], [-5.476, 21.882, 18.871], [-7.456, 23.654, 18.556], [-5.474, 25.841, 21.443], [-7.459, 24.081, 21.096], [-5.472, 26.215, 18.862], [-9.513, 8.908, 15.448], [-10.422, 12.296, 15.594], [-5.259, 4.867, 15.45], [-6.148, 8.271, 15.538], [-7.116, 11.655, 15.453], [-8.03, 15.004, 15.362], [-1.018, 0.873, 15.434], [-1.887, 4.246, 15.468], [-2.823, 7.624, 15.53], [-3.786, 10.997, 15.37], [-4.673, 14.288, 15.417], [0.495, 6.961, 15.392], [-0.421, 10.288, 15.382], [-8.02, 10.04, 12.562], [-8.934, 13.387, 12.562], [-3.756, 6.024, 12.562], [-4.67, 9.371, 12.562], [-5.584, 12.717, 12.562], [-6.497, 16.064, 12.562], [0.508, 2.008, 12.562], [-0.406, 5.355, 12.562], [-1.32, 8.701, 12.562], [-2.234, 12.048, 12.562], [-7.106, 6.693, 12.562], [2.03, 8.032, 12.562], [-2.843, 2.677, 12.562], [-8.528, 8.032, 9.815], [-9.442, 11.379, 9.815], [-4.264, 4.016, 9.815], [-5.178, 7.363, 9.815], [-6.091, 10.709, 9.815], [-7.005, 14.056, 9.815], [0.0, 0.0, 9.815], [-0.914, 3.347, 9.815], [-1.827, 6.693, 9.815], [-2.741, 10.04, 9.815], [-3.655, 13.387, 9.815], [1.523, 6.024, 9.815], [0.609, 9.371, 9.815], [-8.02, 10.04, 7.0], [-8.934, 13.387, 7.0], [-3.756, 6.024, 7.0], [-4.67, 9.371, 7.0], [-5.584, 12.717, 7.0], [-6.497, 16.064, 7.0], [0.508, 2.008, 7.0], [-0.406, 5.355, 7.0], [-1.32, 8.701, 7.0], [-2.234, 12.048, 7.0], [-7.106, 6.693, 7.0], [2.03, 8.032, 7.0], [-2.843, 2.677, 7.0]]}, "structure_after_dft": {"cell_A": [[3.959, 8.701, 0.0], [-11.878, 8.701, 0.0], [0.0, 0.0, 28.448]], "symbols": ["Sn", "Sn", "S", "S", "Sn", "Sn", "S", "S", "Sn", "Sn", "S", "S", "Sn", "Sn", "S", "S", "Sn", "Sn", "S", "S", "Sn", "Sn", "S", "S", "Sn", "Sn", "S", "S", "Sn", "Sn", "S", "S", "Tl", "Tl", "Tl", "Tl", "Tl", "Tl", "Tl", "Tl", "Tl", "Tl", "Tl", "Tl", "Tl", "Tl", "Tl", "Tl", "Tl", "Tl", "Tl", "Tl", "Tl", "Tl", "Tl", "Tl", "Tl", "Tl", "Tl", "Tl", "Tl", "Tl", "Tl", "Tl", "Tl", "Tl", "Tl", "Tl", "Tl", "Tl", "Tl", "Tl", "Tl", "Tl", "Tl", "Tl", "Tl", "Tl", "Tl", "Tl", "Tl", "Tl", "Tl", "Tl"], "positions_A": [[-15.419, 23.667, 18.406], [-13.432, 25.843, 21.339], [-15.409, 24.096, 20.971], [-13.438, 26.274, 18.776], [-15.426, 28.043, 18.424], [-13.435, 30.206, 21.351], [-15.414, 28.453, 20.98], [-13.438, 30.61, 18.784], [-11.461, 19.325, 18.423], [-9.468, 21.49, 21.338], [-11.45, 19.748, 20.987], [-9.476, 21.916, 18.77], [-11.464, 23.678, 18.412], [-9.477, 25.853, 21.346], [-11.453, 24.098, 20.968], [-9.479, 26.267, 18.783], [-11.468, 28.043, 18.44], [-9.469, 30.2, 21.347], [-11.452, 28.456, 20.998], [-9.475, 30.604, 18.774], [-7.507, 14.984, 18.437], [-5.507, 17.144, 21.342], [-7.492, 15.402, 20.998], [-5.516, 17.559, 18.771], [-7.501, 19.316, 18.401], [-5.517, 21.496, 21.344], [-7.492, 19.744, 20.961], [-5.52, 21.922, 18.782], [-7.509, 23.696, 18.435], [-5.513, 25.854, 21.351], [-7.495, 24.106, 20.991], [-5.518, 26.254, 18.781], [-8.88, 8.309, 15.375], [-9.765, 11.671, 15.36], [-4.614, 4.27, 15.354], [-5.516, 7.662, 15.384], [-6.366, 10.969, 15.264], [-7.265, 14.277, 15.229], [-0.332, 0.237, 15.325], [-1.266, 3.643, 15.385], [-2.123, 6.968, 15.315], [-2.992, 10.267, 15.223], [-3.964, 13.612, 15.283], [1.272, 6.262, 15.232], [0.329, 9.591, 15.25], [-8.02, 10.04, 12.579], [-8.934, 13.387, 12.579], [-3.756, 6.024, 12.579], [-4.67, 9.371, 12.579], [-5.584, 12.717, 12.579], [-6.497, 16.064, 12.579], [0.508, 2.008, 12.579], [-0.406, 5.355, 12.579], [-1.32, 8.701, 12.579], [-2.234, 12.048, 12.579], [-7.106, 6.693, 12.579], [2.03, 8.032, 12.579], [-2.843, 2.677, 12.579], [-8.528, 8.032, 9.957], [-9.442, 11.379, 9.957], [-4.264, 4.016, 9.957], [-5.178, 7.363, 9.957], [-6.091, 10.709, 9.957], [-7.005, 14.056, 9.957], [0.0, 0.0, 9.957], [-0.914, 3.347, 9.957], [-1.827, 6.693, 9.957], [-2.741, 10.04, 9.957], [-3.655, 13.387, 9.957], [1.523, 6.024, 9.957], [0.609, 9.371, 9.957], [-8.02, 10.04, 7.243], [-8.934, 13.387, 7.243], [-3.756, 6.024, 7.243], [-4.67, 9.371, 7.243], [-5.584, 12.717, 7.243], [-6.497, 16.064, 7.243], [0.508, 2.008, 7.243], [-0.406, 5.355, 7.243], [-1.32, 8.701, 7.243], [-2.234, 12.048, 7.243], [-7.106, 6.693, 7.243], [2.03, 8.032, 7.243], [-2.843, 2.677, 7.243]]}}, {"contact_thickness": "5 planes", "contact_strains": [0.033, -0.0371], "area_A2": 137.8, "weight": 0.5, "values": {"electron_barrier_eV": 0.652, "hole_barrier_eV": 1.486, "work_function_of_slab_underside_eV": 3.639, "vacuum_level_change_on_adding_sheet_eV": 0.142, "rigid_work_of_separation_J_per_m2": 0.519, "spacing_between_outer_planes_A": 3.114}, "largest_force_eV_per_A": 0.024, "structure_from_learned_potential": {"cell_A": [[3.959, 8.701, 0.0], [-11.878, 8.701, 0.0], [0.0, 0.0, 31.296]], "symbols": ["Sn", "Sn", "S", "S", "Sn", "Sn", "S", "S", "Sn", "Sn", "S", "S", "Sn", "Sn", "S", "S", "Sn", "Sn", "S", "S", "Sn", "Sn", "S", "S", "Sn", "Sn", "S", "S", "Sn", "Sn", "S", "S", "Tl", "Tl", "Tl", "Tl", "Tl", "Tl", "Tl", "Tl", "Tl", "Tl", "Tl", "Tl", "Tl", "Tl", "Tl", "Tl", "Tl", "Tl", "Tl", "Tl", "Tl", "Tl", "Tl", "Tl", "Tl", "Tl", "Tl", "Tl", "Tl", "Tl", "Tl", "Tl", "Tl", "Tl", "Tl", "Tl", "Tl", "Tl", "Tl", "Tl", "Tl", "Tl", "Tl", "Tl", "Tl", "Tl", "Tl", "Tl", "Tl", "Tl", "Tl", "Tl", "Tl", "Tl", "Tl", "Tl", "Tl", "Tl", "Tl", "Tl", "Tl", "Tl", "Tl", "Tl", "Tl"], "positions_A": [[-5.639, 16.632, 21.399], [-3.657, 18.823, 24.296], [-5.639, 17.058, 23.941], [-3.649, 19.196, 21.719], [-5.62, 20.982, 21.385], [-3.655, 23.154, 24.285], [-5.636, 21.4, 23.938], [-3.66, 23.539, 21.7], [-1.682, 12.283, 21.384], [0.299, 14.475, 24.292], [-1.677, 12.703, 23.932], [0.307, 14.852, 21.72], [-1.663, 16.636, 21.394], [0.304, 18.812, 24.286], [-1.676, 17.054, 23.942], [0.301, 19.189, 21.699], [-1.674, 20.98, 21.358], [0.297, 23.159, 24.294], [-1.674, 21.395, 23.918], [0.304, 23.564, 21.72], [2.28, 7.921, 21.366], [4.253, 10.116, 24.291], [2.283, 8.344, 23.918], [4.264, 10.508, 21.718], [2.292, 12.289, 21.395], [4.263, 14.468, 24.291], [2.281, 12.709, 23.939], [4.265, 14.838, 21.707], [2.292, 16.633, 21.368], [4.263, 18.808, 24.278], [2.286, 17.049, 23.926], [4.261, 19.207, 21.698], [-9.313, 8.774, 18.27], [-10.232, 12.137, 18.214], [-5.064, 4.752, 18.332], [-5.968, 8.1, 18.207], [-6.878, 11.398, 18.263], [-7.769, 14.763, 18.3], [-0.746, 0.754, 18.423], [-1.731, 4.098, 18.224], [-2.613, 7.403, 18.235], [-3.497, 10.702, 18.3], [-4.426, 14.096, 18.412], [0.741, 6.707, 18.29], [-0.13, 10.078, 18.342], [-8.02, 10.04, 15.395], [-8.934, 13.387, 15.395], [-3.756, 6.024, 15.395], [-4.67, 9.371, 15.395], [-5.584, 12.717, 15.395], [-6.497, 16.064, 15.395], [0.508, 2.008, 15.395], [-0.406, 5.355, 15.395], [-1.32, 8.701, 15.395], [-2.234, 12.048, 15.395], [-7.106, 6.693, 15.395], [2.03, 8.032, 15.395], [-2.843, 2.677, 15.395], [-8.528, 8.032, 12.598], [-9.442, 11.379, 12.598], [-4.264, 4.016, 12.598], [-5.178, 7.363, 12.598], [-6.091, 10.709, 12.598], [-7.005, 14.056, 12.598], [0.0, 0.0, 12.598], [-0.914, 3.347, 12.598], [-1.827, 6.693, 12.598], [-2.741, 10.04, 12.598], [-3.655, 13.387, 12.598], [1.523, 6.024, 12.598], [0.609, 9.371, 12.598], [-8.02, 10.04, 9.822], [-8.934, 13.387, 9.822], [-3.756, 6.024, 9.822], [-4.67, 9.371, 9.822], [-5.584, 12.717, 9.822], [-6.497, 16.064, 9.822], [0.508, 2.008, 9.822], [-0.406, 5.355, 9.822], [-1.32, 8.701, 9.822], [-2.234, 12.048, 9.822], [-7.106, 6.693, 9.822], [2.03, 8.032, 9.822], [-2.843, 2.677, 9.822], [-8.528, 8.032, 7.0], [-9.442, 11.379, 7.0], [-4.264, 4.016, 7.0], [-5.178, 7.363, 7.0], [-6.091, 10.709, 7.0], [-7.005, 14.056, 7.0], [0.0, 0.0, 7.0], [-0.914, 3.347, 7.0], [-1.827, 6.693, 7.0], [-2.741, 10.04, 7.0], [-3.655, 13.387, 7.0], [1.523, 6.024, 7.0], [0.609, 9.371, 7.0]]}, "structure_after_dft": {"cell_A": [[3.959, 8.701, 0.0], [-11.878, 8.701, 0.0], [0.0, 0.0, 31.296]], "symbols": ["Sn", "Sn", "S", "S", "Sn", "Sn", "S", "S", "Sn", "Sn", "S", "S", "Sn", "Sn", "S", "S", "Sn", "Sn", "S", "S", "Sn", "Sn", "S", "S", "Sn", "Sn", "S", "S", "Sn", "Sn", "S", "S", "Tl", "Tl", "Tl", "Tl", "Tl", "Tl", "Tl", "Tl", "Tl", "Tl", "Tl", "Tl", "Tl", "Tl", "Tl", "Tl", "Tl", "Tl", "Tl", "Tl", "Tl", "Tl", "Tl", "Tl", "Tl", "Tl", "Tl", "Tl", "Tl", "Tl", "Tl", "Tl", "Tl", "Tl", "Tl", "Tl", "Tl", "Tl", "Tl", "Tl", "Tl", "Tl", "Tl", "Tl", "Tl", "Tl", "Tl", "Tl", "Tl", "Tl", "Tl", "Tl", "Tl", "Tl", "Tl", "Tl", "Tl", "Tl", "Tl", "Tl", "Tl", "Tl", "Tl", "Tl", "Tl"], "positions_A": [[-5.647, 16.628, 21.257], [-3.662, 18.814, 24.18], [-5.643, 17.059, 23.812], [-3.661, 19.212, 21.602], [-5.641, 20.978, 21.265], [-3.657, 23.148, 24.173], [-5.64, 21.409, 23.831], [-3.664, 23.557, 21.584], [-1.687, 12.27, 21.239], [0.292, 14.457, 24.181], [-1.685, 12.701, 23.799], [0.296, 14.866, 21.61], [-1.682, 16.63, 21.274], [0.303, 18.807, 24.176], [-1.682, 17.062, 23.832], [0.297, 19.203, 21.586], [-1.683, 20.969, 21.227], [0.294, 23.144, 24.175], [-1.683, 21.4, 23.801], [0.294, 23.57, 21.6], [2.274, 7.916, 21.225], [4.25, 10.098, 24.178], [2.275, 8.347, 23.794], [4.254, 10.519, 21.608], [2.274, 12.28, 21.269], [4.26, 14.462, 24.179], [2.277, 12.712, 23.824], [4.258, 14.855, 21.594], [2.278, 16.623, 21.248], [4.259, 18.792, 24.173], [2.278, 17.053, 23.82], [4.253, 19.213, 21.591], [-8.826, 8.349, 18.073], [-9.75, 11.694, 18.06], [-4.571, 4.345, 18.115], [-5.473, 7.677, 18.046], [-6.452, 11.005, 18.136], [-7.37, 14.39, 18.222], [-0.323, 0.34, 18.17], [-1.203, 3.66, 18.048], [-2.16, 7.002, 18.091], [-3.116, 10.356, 18.207], [-3.996, 13.732, 18.207], [1.148, 6.326, 18.178], [0.258, 9.717, 18.222], [-8.02, 10.04, 15.36], [-8.934, 13.387, 15.36], [-3.756, 6.024, 15.36], [-4.67, 9.371, 15.36], [-5.584, 12.717, 15.36], [-6.497, 16.064, 15.36], [0.508, 2.008, 15.36], [-0.406, 5.355, 15.36], [-1.32, 8.701, 15.36], [-2.234, 12.048, 15.36], [-7.106, 6.693, 15.36], [2.03, 8.032, 15.36], [-2.843, 2.677, 15.36], [-8.528, 8.032, 12.66], [-9.442, 11.379, 12.66], [-4.264, 4.016, 12.66], [-5.178, 7.363, 12.66], [-6.091, 10.709, 12.66], [-7.005, 14.056, 12.66], [0.0, 0.0, 12.66], [-0.914, 3.347, 12.66], [-1.827, 6.693, 12.66], [-2.741, 10.04, 12.66], [-3.655, 13.387, 12.66], [1.523, 6.024, 12.66], [0.609, 9.371, 12.66], [-8.02, 10.04, 9.997], [-8.934, 13.387, 9.997], [-3.756, 6.024, 9.997], [-4.67, 9.371, 9.997], [-5.584, 12.717, 9.997], [-6.497, 16.064, 9.997], [0.508, 2.008, 9.997], [-0.406, 5.355, 9.997], [-1.32, 8.701, 9.997], [-2.234, 12.048, 9.997], [-7.106, 6.693, 9.997], [2.03, 8.032, 9.997], [-2.843, 2.677, 9.997], [-8.528, 8.032, 7.26], [-9.442, 11.379, 7.26], [-4.264, 4.016, 7.26], [-5.178, 7.363, 7.26], [-6.091, 10.709, 7.26], [-7.005, 14.056, 7.26], [0.0, 0.0, 7.26], [-0.914, 3.347, 7.26], [-1.827, 6.693, 7.26], [-2.741, 10.04, 7.26], [-3.655, 13.387, 7.26], [1.523, 6.024, 7.26], [0.609, 9.371, 7.26]]}}], "run_times": ["starting structure from the learned potential PET-MAD, 2 runs (84 to 97 atoms): 44 to 69 s each on 16 vCPUs (AMD EPYC).", "r²SCAN+rVV10 relaxation in our DFT code (84 atoms): 1,829 s on 16 vCPUs (AMD EPYC).", "r²SCAN+rVV10 single point in our DFT code, 2 runs (84 to 97 atoms): 94 to 194 s each on 60 vCPUs (AMD EPYC, Intel Xeon).", "r²SCAN+rVV10 single points on the whole and its two parts in our DFT code (84 atoms): 140 s on 16 vCPUs (AMD EPYC).", "r²SCAN+rVV10 relaxation in our DFT code (97 atoms): 698 s on 60 vCPUs (Intel Xeon).", "r²SCAN+rVV10 single points on the whole and its two parts in our DFT code (97 atoms): 102 s on 60 vCPUs (AMD EPYC)."]}